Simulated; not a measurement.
{"formula": "Ca8Cu2Al", "space_group": "C2/m", "property": "relaxed structure and formation energy", "method": {"name": "r²SCAN", "program": "dft", "known_error": "On alloys and other crystals with few anions or none in our tests, it missed measured formation enthalpies by 0.05 eV per atom and volumes by 1.5% on average. Its competing phases and elements may have used any of our builds. Put on one zero, their energies agreed within 0.13 meV per atom in nine of ten, but about one magnetic run in fifty ended in another state."}, "notes": ["A learned potential took the relaxation's first steps, and DFT finished it. No distortion of lower symmetry was looked for, except any that an order of spins or orbitals brings, so the crystal may be unstable against one.", "The hull is built from a list of measured and predicted phases of these elements, in the same method. Most of those were relaxed by a learned potential and then loosely by DFT, which in a few left the potential's cell as it was.", "In our tests the cohesive energies of 22 transition metals missed by 0.4 eV per atom on average, and a compound carries its elements' errors in proportion.", "The states at the Fermi level are averaged over about 0.1 eV.", "A label such as Ca1 counts that element's sites, in the structure's order.", "The formation energy is relative to fcc Ca, fcc Cu and fcc Al.", "Our list of phases has no other structure of this formula, so none was compared."], "structure": {"cell": {"a": 9.276, "b": 13.629, "c": 5.657, "beta": 104.35}, "sites": [["Ca", "4g", 0, 0.2406, 0], ["Ca", "4i", 0.3723, 0, 0.1896], ["Ca", "8j", 0.1935, 0.1296, 0.5847], ["Cu", "4h", 0, 0.3168, 0.5], ["Al", "2a", 0, 0, 0]], "relaxed_in": "r²SCAN", "before_relaxation": {"source": "a calculated one from the Alexandria database", "space_group": "C2/m", "cell": {"a": 9.271, "b": 13.655, "c": 5.698, "beta": 104.82}, "sites": [["Ca", "4g", 0, 0.2392, 0], ["Ca", "4i", 0.3721, 0, 0.1883], ["Ca", "8j", 0.1945, 0.129, 0.5848], ["Cu", "4h", 0, 0.3166, 0.5], ["Al", "2a", 0, 0, 0]]}}, "values": {"formation_energy_eV_per_atom": -0.019, "energy_above_hull_meV_per_atom": 88, "cohesive_energy_eV_per_atom": 2.57, "band_gap_eV": 0.0, "states_at_fermi_level_per_eV_per_atom": 0.6, "unenhanced_sommerfeld_coefficient_mJ_per_K2_per_mol_of_atoms": 1.42, "density_g_per_cm3": 2.28, "volume_Å3_per_atom": 31.49, "magnetic_order": "none", "dimensions_of_bonding": 3, "is_polar": false, "nearest_neighbours_Å": {"Ca–Cu": 3.01, "Ca–Al": 3.28}, "neighbours": {"Ca1": "2 Cu at 3.01 Å, 1 Al at 3.28 Å and 8 Ca at 3.62 to 3.96 Å", "Ca2": "2 Cu at 3.11 Å, 1 Al at 3.35 Å and 8 Ca at 3.56 to 3.96 Å", "Ca3": "2 Cu at 3.09 Å (108° apart), 8 Ca at 3.48 to 3.84 Å and 2 Al at 3.74 and 3.79 Å", "Cu": "8 Ca (2 at 3.01, 4 at 3.09 and 2 at 3.11 Å) [square antiprism]", "Al": "12 Ca at 3.28 to 3.79 Å [cuboctahedron]"}, "lowest_mixture_of_other_formulas": [{"formula": "Ca2Cu", "space_group": "Pnma", "share_of_atoms": 0.545, "formation_energy_eV_per_atom": -0.084, "structure_is_from": "the Materials Project"}, {"formula": "Ca8Al3", "space_group": "P-1", "share_of_atoms": 0.333, "formation_energy_eV_per_atom": -0.185, "structure_is_from": "the Materials Project"}, {"formula": "Ca", "share_of_atoms": 0.121}], "energy_above_that_mixture_meV_per_atom": 88}, "notes_on_the_results": {"notes": ["No moments survive from a start with parallel spins."]}, "run_times": {"relaxation_and_ground_state": ["The learned potential PET-MAD, first guess at the structure, which DFT may not use (11 atoms): 17 s on 4 vCPUs (AMD EPYC).", "r²SCAN single point, 2 runs (11 atoms): 13 s (96 k-points, light settings) and 57 s (30 k-points, spin-polarised) on 4 vCPUs (AMD EPYC).", "r²SCAN single point, 2 runs (11 atoms): 10 s (288 k-points) and 13 s (96 k-points, spin-polarised, light settings) on 16 vCPUs (AMD EPYC).", "r²SCAN relaxation (11 atoms, 135 k-points, 4 steps): 12 s on 16 vCPUs (AMD EPYC).", "r²SCAN single point with band energies (11 atoms, 144 k-points, bands at 219 k-points): 18 s on 16 vCPUs (AMD EPYC).", "Together these used 20 vCPU-minutes."]}}